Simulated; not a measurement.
{"formula": "ScNi9Ge2", "space_group": "P4/mmm", "property": "magnetic ground state among collinear orders", "method": {"name": "r²SCAN", "program": "dft", "known_error": "On metals of V to Ni other than oxides and halides in our tests, it told rightly whether a magnet has a net moment or is an antiferromagnet in 82 of 96, made strong magnets' net moments 14% too large on average, and gave moments to 13 of 22 that have no magnetic order. Its competing phases and elements may have used any of our builds. Put on one zero, their energies agreed within 0.13 meV per atom in nine of ten, but about one magnetic run in fifty ended in another state."}, "notes": ["The moments are spins alone, and a site's is that within a sphere whose radius is about 0.4 of its atom's shortest bond.", "A label such as Ni1 counts that element's sites, in the structure's order.", "Moments that are too large can reverse the polarisation's sign, as they do in iron.", "In our tests r²SCAN made most magnetic metals' net moments too large, a few by over half. A weak moment can be several times too large, and even a large one may not be real."], "caution": "Some of these results are doubtful; see the notes after them.", "structure": {"cell": {"a": 3.598, "c": 10.63}, "sites": [["Sc", "1a", 0, 0, 0], ["Ni", "1c", 0.5, 0.5, 0], ["Ni", "2e", 0, 0.5, 0.5], ["Ni", "2h", 0.5, 0.5, 0.3398], ["Ni", "4i", 0, 0.5, 0.1783], ["Ge", "2g", 0, 0, 0.3367]], "relaxed_in": "r²SCAN", "starting_structure": "a calculated one from the Alexandria database"}, "values": {"magnetic_order": "ferromagnetic", "kind_of_order_is_decided_in_this_method": false, "net_moment_μB_per_formula_unit": 0.95, "magnetisation_T": 0.08, "site_moments_μB": {"Sc": -0.04, "Ni1": 0.12, "Ni2": 0.03, "Ni3": 0.17, "Ni4": 0.17}, "spin_polarisation_at_fermi_level_percent": -57, "list_of_orders": [{"order": "parallel spins", "energy_meV_per_magnetic_atom": 0}, {"order": "no moments", "energy_meV_per_magnetic_atom": 3.4}]}, "ground_state": {"method": "r²SCAN", "program": "dft", "energy_above_hull_meV_per_atom": 30}, "notes_on_the_results": {"notes": ["By their coarse meshes of k-points, the list's energies can be several meV off.", "The polarisation is averaged over about 0.1 eV, and is negative since it favours the minority spin.", "The magnetic order is undecided, since the lowest states are too close to rank with confidence. One of them has no moments, and the values are for another. DFT often gives a metal weak moments that the real one lacks, so this one's may not be real.", "This is the lowest state found from eight collinear starts. The list's distances and energies, per magnetic atom, are from rougher runs with fewer k-points, on the structure relaxed from parallel spins. With the full k-points, and relaxed only where that promised a gain, the best other state lies 3.2 meV per magnetic atom higher. The atoms that count as magnetic here are 7/9 of the Ni."]}}